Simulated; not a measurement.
{"formula": "Y5GaSi2", "space_group": "I4/mcm", "property": "plasma frequency and Fermi velocity", "method": {"name": "r²SCAN", "program": "The DFT code and BoltzTraP2 26.3.1", "known_error": "In our tests on 28 metals, its plasma frequencies missed the measured ones by 13% in the median and were mostly too high, most of all in the magnets Fe and FeSn, at 1.7 and 2.6 times the measured."}, "notes": ["BoltzTraP2 interpolated the bands from 380 irreducible k-points. The sums over the Fermi surface are at 300 K, without spin–orbit coupling. The plasma frequency is Drude's, unscreened. All electrons are taken to have one mean free path λ, which isn't calculated. Correlations that make electrons heavier are left out.", "These are the figures of the magnetic order that is given, and can change much with that order."], "caution": "The crystal's structure or ground state is in some doubt; see the notes after the results.", "values": {"plasma_frequency_eV": 1.81, "rms_fermi_velocity_1e5_m_per_s": 2.48, "resistivity_times_mean_free_path_1e-16_ohm_m2": 39.7, "lowest_plasma_frequency_eV": 1.54, "highest_plasma_frequency_eV": 1.93, "resistivity_times_mean_free_path_along_best_axis_1e-16_ohm_m2": 36.2, "resistivity_times_mean_free_path_along_worst_axis_1e-16_ohm_m2": 49.3, "spin_polarisation_of_current_percent": -11}, "structure": {"cell": {"a": 7.606, "c": 13.775}, "sites": [["Y", "4c", 0, 0, 0], ["Y", "16l", 0.1701, 0.6701, 0.1425], ["Ga", "4a", 0, 0, 0.25], ["Si", "8h", 0.374, 0.874, 0]], "relaxed_in": "r²SCAN", "starting_structure": "a calculated one from the Alexandria database"}, "ground_state": {"method": "r²SCAN", "program": "dft", "energy_above_hull_meV_per_atom": 23, "magnetic_order": "ferromagnetic", "kind_of_order_is_decided_in_this_method": false}, "notes_on_the_results": {"notes": ["The plasma frequency is 1.93 eV in the ab plane and 1.54 along c, with a root mean square of 1.81.", "The resistivity times λ is 36.2 × 10⁻¹⁶ Ω m² in the ab plane and 49.3 along c, with a harmonic mean of 39.7.", "The mean plasma frequency is 1.21 eV for the majority spin and 1.35 eV for the minority spin, which add in squares. In these sums the two spins have 0.21 and 0.30 states per eV and atom, with root-mean-square velocities of 2.57 and 2.41 × 10⁵ m/s. With one relaxation time, the current's spin polarisation is 11%, in favour of the minority spin.", "The remaining notes are on the crystal's structure and ground state.", "The magnetic order is undecided, since the lowest states are too close to rank with confidence. DFT often gives a metal weak moments that the real one lacks, so this one's may not be real."]}, "run_times": {"this_property": ["r²SCAN single point with band energies, 7 runs (16 atoms, 245 k-points, spin-polarised): from 24 s (bands at 27 k-points) to 95 s (bands at 320 k-points) on 16 vCPUs (AMD EPYC), summing to 7.3 min.", "BoltzTraP2, band interpolation and Boltzmann transport, 4 runs (16 atoms, 19 bands): from 5 s (27 irreducible k-points) to 8 s (380 irreducible k-points) on 4 vCPUs (AMD EPYC), summing to 23 s.", "Together these used 2.0 vCPU-hours."]}}